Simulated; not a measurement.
{"material": "amorphous Zr₀.₈Ta₀.₂O₂.₁ on GaN", "family": "amorphous insulators on GaN and silicon carbide", "design": {"channel": "GaN", "host": "Zr", "guest": "Ta", "share": 0.2, "nitrogen": 0}, "what": "one periodic stack of partly crystallised Zr₀.₈Ta₀.₂O₂.₁ and GaN(0001), with two interfaces", "formula": "Ga120Ta6Zr24H18N120O72", "method": "Quenched from the melt with the learned potential PET-MAD, and partly relaxed in r²SCAN with the channel's inner planes held. The barriers use this stack's line-up, HSE06 edges for the channel, and dielectric-dependent PBE0 edges for the vibrating glass. The channel is two mirrored halves, whose backs are capped with hydrogen and face each other across a gap.", "check_against_measurements": {"summary": "Barriers for holes were compared with 18 photoemission values from three groups, mostly of simple oxides on GaN. A change of insulator within one group's values was 0.63 eV off, against 1.03 eV for predicting no change, but among the metal oxides alone it was hardly better than predicting no change. Barriers for electrons failed the same check (1.6 eV off, no better than no change), and oxynitrides, the interface's own dipole and the other properties are unchecked.", "properties": {"barrier for holes": {"bar": "missed, with an error in a change of 0.63 eV, where 0.5 was allowed and predicting no change gives 1.03", "least_change_taken_as_resolved": "0.65 eV"}}, "failed": {"barrier for electrons": "an error in a change of 1.63 eV, against a bar of 0.50 and 1.60 for predicting no change"}}, "known_limit": "Against 12 measured cases on GaN and SiC, ten of this method's conduction edges were within about 0.8 eV, as often high as low. MgO's was about 3 eV too low, and that of an oxide of Al and Ti 1.5 eV too high. So a change in the barrier for electrons between insulators was no better than predicting none.", "caveats": ["By our own rule, a cell is partly crystallised if its cations' strongest Bragg peak is over half a perfect crystal's. Glassy ones have 0.15 to 0.4 of it, and some lie between.", "The hybrid's gaps of these glasses can miss those of real films by about 2 eV either way. Silica's is 9.9 eV against a measured 8.9 (Afanas'ev and Stesmans, 2000), and MgO's barriers on GaN are 2.3 eV for holes and 0.1 for electrons, against a measured 1.2 and 2.8 (Supardan and colleagues, 2019)."], "against_photoemission": "This very pair wasn't compared. In the check's ZrO₂ on GaN, the insulator's conduction edge over the channel's valence edge is 0.32 eV below one group's measured value, and the barrier for holes is 0.75 eV above one group's measured value. This design may miss by another amount.", "quench_ps": 13.8, "partly_crystallised": true, "strongest_bragg_peak_of_the_cations": 0.562, "barriers_ev": {"electrons": 1.164, "holes": 1.229}, "r2scan_gap_at_one_k_point_ev": 2.391, "largest_force_left_ev_angstrom": 0.108, "structure_from_learned_potential": {"lattice_angstrom": [[9.567, 5.524, 0.0], [-9.567, 5.524, 0.0], [0.0, 0.0, 44.212]], "sites_fractional": [["Ga", 0.9975, 0.5033, 0.6353], ["Ga", 0.1662, 0.8355, 0.6338], ["Ga", 0.0025, 0.0058, 0.6334], ["Ga", 0.1646, 0.3366, 0.6337], ["Ga", 0.3343, 0.6705, 0.6334], ["Ga", 0.3347, 0.1716, 0.6343], ["Ga", 0.4979, 0.5027, 0.6346], ["Ga", 0.6687, 0.8388, 0.6355], ["Ga", 0.5002, 0.0034, 0.6351], ["Ga", 0.6681, 0.3369, 0.6345], ["Ga", 0.8341, 0.6741, 0.6355], ["Ga", 0.8341, 0.17, 0.6346], ["N", 0.1657, 0.6675, 0.6202], ["N", 0.333, 0.003, 0.6205], ["N", 0.1689, 0.1712, 0.6195], ["N", 0.3328, 0.5038, 0.6195], ["N", 0.5027, 0.8387, 0.6203], ["N", 0.5021, 0.3385, 0.6201], ["N", 0.6661, 0.6702, 0.621], ["N", 0.8328, 0.0031, 0.62], ["N", 0.6655, 0.1682, 0.62], ["N", 0.8324, 0.506, 0.6205], ["N", 0.0013, 0.837, 0.6198], ["N", 0.9992, 0.3386, 0.62], ["Ga", 0.1662, 0.6662, 0.576], ["Ga", 0.3334, 0.0005, 0.5761], ["Ga", 0.1671, 0.1672, 0.5757], ["Ga", 0.3334, 0.5003, 0.5757], ["Ga", 0.501, 0.8345, 0.5761], ["Ga", 0.5006, 0.3342, 0.576], ["Ga", 0.6668, 0.6671, 0.5764], ["Ga", 0.8328, 0.0003, 0.576], ["Ga", 0.6665, 0.1667, 0.5761], ["Ga", 0.8333, 0.5009, 0.5763], ["Ga", 1.0, 0.8335, 0.5758], ["Ga", 0.9999, 0.3342, 0.576], ["N", 0.0, 0.5, 0.5614], ["N", 0.1667, 0.8333, 0.5614], ["N", 0.0, 0.0, 0.5614], ["N", 0.1667, 0.3333, 0.5614], ["N", 0.3333, 0.6667, 0.5614], ["N", 0.3333, 0.1667, 0.5614], ["N", 0.5, 0.5, 0.5614], ["N", 0.6667, 0.8333, 0.5614], ["N", 0.5, 0.0, 0.5614], ["N", 0.6667, 0.3333, 0.5614], ["N", 0.8333, 0.6667, 0.5614], ["N", 0.8333, 0.1667, 0.5614], ["Ga", 0.0, 0.5, 0.5171], ["Ga", 0.1667, 0.8333, 0.5171], ["Ga", 0.0, 0.0, 0.5171], ["Ga", 0.1667, 0.3333, 0.5171], ["Ga", 0.3333, 0.6667, 0.5171], ["Ga", 0.3333, 0.1667, 0.5171], ["Ga", 0.5, 0.5, 0.5171], ["Ga", 0.6667, 0.8333, 0.5171], ["Ga", 0.5, 0.0, 0.5171], ["Ga", 0.6667, 0.3333, 0.5171], ["Ga", 0.8333, 0.6667, 0.5171], ["Ga", 0.8333, 0.1667, 0.5171], ["N", 0.1667, 0.6667, 0.5026], ["N", 0.3333, 1.0, 0.5026], ["N", 0.1667, 0.1667, 0.5026], ["N", 0.3333, 0.5, 0.5026], ["N", 0.5, 0.8333, 0.5026], ["N", 0.5, 0.3333, 0.5026], ["N", 0.6667, 0.6667, 0.5026], ["N", 0.8333, 1.0, 0.5026], ["N", 0.6667, 0.1667, 0.5026], ["N", 0.8333, 0.5, 0.5026], ["N", 0.0, 0.8333, 0.5026], ["N", 1.0, 0.3333, 0.5026], ["Ga", 0.1667, 0.6667, 0.4584], ["Ga", 0.3333, 1.0, 0.4584], ["Ga", 0.1667, 0.1667, 0.4584], ["Ga", 0.3333, 0.5, 0.4584], ["Ga", 0.5, 0.8333, 0.4584], ["Ga", 0.5, 0.3333, 0.4584], ["Ga", 0.6667, 0.6667, 0.4584], ["Ga", 0.8333, 1.0, 0.4584], ["Ga", 0.6667, 0.1667, 0.4584], ["Ga", 0.8333, 0.5, 0.4584], ["Ga", 0.0, 0.8333, 0.4584], ["Ga", 1.0, 0.3333, 0.4584], ["N", 0.0, 0.5, 0.4439], ["N", 0.1667, 0.8333, 0.4439], ["N", 0.0, 0.0, 0.4439], ["N", 0.1667, 0.3333, 0.4439], ["N", 0.3333, 0.6667, 0.4439], ["N", 0.3333, 0.1667, 0.4439], ["N", 0.5, 0.5, 0.4439], ["N", 0.6667, 0.8333, 0.4439], ["N", 0.5, 0.0, 0.4439], ["N", 0.6667, 0.3333, 0.4439], ["N", 0.8333, 0.6667, 0.4439], ["N", 0.8333, 0.1667, 0.4439], ["Ga", 0.0, 0.5, 0.3996], ["Ga", 0.1667, 0.8333, 0.3996], ["Ga", 0.0, 0.0, 0.3996], ["Ga", 0.1667, 0.3333, 0.3996], ["Ga", 0.3333, 0.6667, 0.3996], ["Ga", 0.3333, 0.1667, 0.3996], ["Ga", 0.5, 0.5, 0.3996], ["Ga", 0.6667, 0.8333, 0.3996], ["Ga", 0.5, 0.0, 0.3996], ["Ga", 0.6667, 0.3333, 0.3996], ["Ga", 0.8333, 0.6667, 0.3996], ["Ga", 0.8333, 0.1667, 0.3996], ["N", 0.1667, 0.6667, 0.3852], ["N", 0.3333, 1.0, 0.3852], ["N", 0.1667, 0.1667, 0.3852], ["N", 0.3333, 0.5, 0.3852], ["N", 0.5, 0.8333, 0.3852], ["N", 0.5, 0.3333, 0.3852], ["N", 0.6667, 0.6667, 0.3852], ["N", 0.8333, 1.0, 0.3852], ["N", 0.6667, 0.1667, 0.3852], ["N", 0.8333, 0.5, 0.3852], ["N", 0.0, 0.8333, 0.3852], ["N", 1.0, 0.3333, 0.3852], ["H", 0.3333, 1.0, 0.3621], ["H", 0.1667, 0.1667, 0.3621], ["H", 0.3333, 0.5, 0.3621], ["H", 0.5, 0.8333, 0.3621], ["H", 0.6667, 0.6667, 0.3621], ["H", 0.6667, 0.1667, 0.3621], ["H", 0.8333, 0.5, 0.3621], ["H", 0.0, 0.8333, 0.3621], ["H", 1.0, 0.3333, 0.3621], ["Ga", 0.9998, 0.5013, 0.0015], ["Ga", 0.1716, 0.8362, 0.0026], ["Ga", 0.005, 0.0044, 0.0012], ["Ga", 0.1668, 0.3334, 0.9988], ["Ga", 0.3294, 0.6633, 0.9969], ["Ga", 0.3375, 0.1685, 0.0006], ["Ga", 0.5013, 0.4985, 0.0028], ["Ga", 0.6667, 0.8372, 0.9996], ["Ga", 0.4998, 0.9994, 0.9965], ["Ga", 0.666, 0.3348, 0.9996], ["Ga", 0.8322, 0.671, 0.0031], ["Ga", 0.8356, 0.1679, 0.9989], ["N", 0.1671, 0.6659, 0.0147], ["N", 0.3389, 0.0018, 0.0149], ["N", 0.1709, 0.1705, 0.0146], ["N", 0.3322, 0.5003, 0.0136], ["N", 0.4964, 0.8317, 0.0125], ["N", 0.5033, 0.3333, 0.0161], ["N", 0.666, 0.6725, 0.0159], ["N", 0.8351, 0.0021, 0.0137], ["N", 0.6669, 0.1652, 0.0129], ["N", 0.8318, 0.502, 0.0146], ["N", 0.0037, 0.8371, 0.0156], ["N", 0.0, 0.3329, 0.0144], ["Ga", 0.1674, 0.6663, 0.0587], ["Ga", 0.3353, 0.0008, 0.0587], ["Ga", 0.1679, 0.1678, 0.0586], ["Ga", 0.3326, 0.5004, 0.0581], ["Ga", 0.4989, 0.8331, 0.0574], ["Ga", 0.5008, 0.333, 0.0593], ["Ga", 0.6664, 0.668, 0.0594], ["Ga", 0.8333, 0.0003, 0.0584], ["Ga", 0.6662, 0.1658, 0.0577], ["Ga", 0.8326, 0.4995, 0.0589], ["Ga", 0.0009, 0.8343, 0.0593], ["Ga", 0.0, 0.3326, 0.0585], ["N", 0.0, 0.5, 0.0732], ["N", 0.1667, 0.8333, 0.0732], ["N", 0.0, 0.0, 0.0732], ["N", 0.1667, 0.3333, 0.0732], ["N", 0.3333, 0.6667, 0.0732], ["N", 0.3333, 0.1667, 0.0732], ["N", 0.5, 0.5, 0.0732], ["N", 0.6667, 0.8333, 0.0732], ["N", 0.5, 0.0, 0.0732], ["N", 0.6667, 0.3333, 0.0732], ["N", 0.8333, 0.6667, 0.0732], ["N", 0.8333, 0.1667, 0.0732], ["Ga", 0.0, 0.5, 0.1175], ["Ga", 0.1667, 0.8333, 0.1175], ["Ga", 0.0, 0.0, 0.1175], ["Ga", 0.1667, 0.3333, 0.1175], ["Ga", 0.3333, 0.6667, 0.1175], ["Ga", 0.3333, 0.1667, 0.1175], ["Ga", 0.5, 0.5, 0.1175], ["Ga", 0.6667, 0.8333, 0.1175], ["Ga", 0.5, 0.0, 0.1175], ["Ga", 0.6667, 0.3333, 0.1175], ["Ga", 0.8333, 0.6667, 0.1175], ["Ga", 0.8333, 0.1667, 0.1175], ["N", 0.1667, 0.6667, 0.132], ["N", 0.3333, 1.0, 0.132], ["N", 0.1667, 0.1667, 0.132], ["N", 0.3333, 0.5, 0.132], ["N", 0.5, 0.8333, 0.132], ["N", 0.5, 0.3333, 0.132], ["N", 0.6667, 0.6667, 0.132], ["N", 0.8333, 1.0, 0.132], ["N", 0.6667, 0.1667, 0.132], ["N", 0.8333, 0.5, 0.132], ["N", 0.0, 0.8333, 0.132], ["N", 1.0, 0.3333, 0.132], ["Ga", 0.1667, 0.6667, 0.1762], ["Ga", 0.3333, 1.0, 0.1762], ["Ga", 0.1667, 0.1667, 0.1762], ["Ga", 0.3333, 0.5, 0.1762], ["Ga", 0.5, 0.8333, 0.1762], ["Ga", 0.5, 0.3333, 0.1762], ["Ga", 0.6667, 0.6667, 0.1762], ["Ga", 0.8333, 1.0, 0.1762], ["Ga", 0.6667, 0.1667, 0.1762], ["Ga", 0.8333, 0.5, 0.1762], ["Ga", 0.0, 0.8333, 0.1762], ["Ga", 1.0, 0.3333, 0.1762], ["N", 0.0, 0.5, 0.1907], ["N", 0.1667, 0.8333, 0.1907], ["N", 0.0, 0.0, 0.1907], ["N", 0.1667, 0.3333, 0.1907], ["N", 0.3333, 0.6667, 0.1907], ["N", 0.3333, 0.1667, 0.1907], ["N", 0.5, 0.5, 0.1907], ["N", 0.6667, 0.8333, 0.1907], ["N", 0.5, 0.0, 0.1907], ["N", 0.6667, 0.3333, 0.1907], ["N", 0.8333, 0.6667, 0.1907], ["N", 0.8333, 0.1667, 0.1907], ["Ga", 0.0, 0.5, 0.235], ["Ga", 0.1667, 0.8333, 0.235], ["Ga", 0.0, 0.0, 0.235], ["Ga", 0.1667, 0.3333, 0.235], ["Ga", 0.3333, 0.6667, 0.235], ["Ga", 0.3333, 0.1667, 0.235], ["Ga", 0.5, 0.5, 0.235], ["Ga", 0.6667, 0.8333, 0.235], ["Ga", 0.5, 0.0, 0.235], ["Ga", 0.6667, 0.3333, 0.235], ["Ga", 0.8333, 0.6667, 0.235], ["Ga", 0.8333, 0.1667, 0.235], ["N", 0.1667, 0.6667, 0.2495], ["N", 0.3333, 1.0, 0.2495], ["N", 0.1667, 0.1667, 0.2495], ["N", 0.3333, 0.5, 0.2495], ["N", 0.5, 0.8333, 0.2495], ["N", 0.5, 0.3333, 0.2495], ["N", 0.6667, 0.6667, 0.2495], ["N", 0.8333, 1.0, 0.2495], ["N", 0.6667, 0.1667, 0.2495], ["N", 0.8333, 0.5, 0.2495], ["N", 0.0, 0.8333, 0.2495], ["N", 1.0, 0.3333, 0.2495], ["H", 0.3333, 1.0, 0.2725], ["H", 0.1667, 0.1667, 0.2725], ["H", 0.3333, 0.5, 0.2725], ["H", 0.5, 0.8333, 0.2725], ["H", 0.6667, 0.6667, 0.2725], ["H", 0.6667, 0.1667, 0.2725], ["H", 0.8333, 0.5, 0.2725], ["H", 0.0, 0.8333, 0.2725], ["H", 1.0, 0.3333, 0.2725], ["O", 0.3732, 0.1767, 0.9608], ["Zr", 0.8485, 0.3229, 0.7033], ["O", 0.619, 0.2516, 0.7938], ["O", 0.1751, 0.8448, 0.961], ["O", 0.3596, 0.1972, 0.676], ["O", 0.0878, 0.7547, 0.9086], ["Zr", 0.6831, 0.47, 0.8756], ["Zr", 0.4977, 0.6708, 0.702], ["O", 0.4782, 0.0015, 0.6777], ["O", 0.8461, 0.0838, 0.8971], ["O", 0.3456, 0.4924, 0.7282], ["O", 0.7332, 0.1155, 0.841], ["O", 0.1497, 0.6741, 0.7275], ["O", 0.6739, 0.6825, 0.7268], ["O", 0.5008, 0.3274, 0.8969], ["O", 0.8422, 0.168, 0.9553], ["O", 0.0705, 0.0395, 0.7831], ["Zr", 0.0064, 0.8336, 0.9384], ["O", 0.6701, 0.8069, 0.8965], ["Zr", 0.0168, 0.1917, 0.7548], ["O", 0.6828, 0.3187, 0.9573], ["Ta", 0.6005, 0.1691, 0.8298], ["O", 0.4438, 0.5773, 0.9155], ["O", 0.9712, 0.4764, 0.9603], ["O", 0.2243, 0.6362, 0.7902], ["O", 0.4793, 0.2563, 0.8408], ["O", 0.5074, 0.353, 0.7244], ["Zr", 0.8624, 0.8942, 0.7034], ["O", 0.4732, 0.8486, 0.8996], ["O", 0.2, 0.2457, 0.9047], ["O", 0.671, 0.8295, 0.6784], ["O", 0.9675, 0.929, 0.9035], ["Ta", 0.8434, 0.3375, 0.935], ["O", 0.1759, 0.1686, 0.7323], ["O", 0.8654, 0.4519, 0.8995], ["O", 0.1686, 0.3886, 0.7813], ["O", 0.4138, 0.7517, 0.7325], ["Ta", 0.6627, 0.5149, 0.7385], ["O", 0.1726, 0.3352, 0.6747], ["O", 0.0396, 0.4684, 0.8476], ["O", 0.1771, 0.1115, 0.8434], ["Zr", 0.5158, 0.177, 0.7031], ["Zr", 0.6561, 0.9773, 0.921], ["O", 0.9946, 0.0087, 0.6742], ["Zr", 0.2095, 0.4709, 0.8249], ["Zr", 0.2323, 0.4733, 0.9222], ["O", 0.6755, 0.2117, 0.728], ["Zr", 0.2099, 0.5422, 0.7486], ["O", 0.9217, 0.1468, 0.7942], ["O", 0.8418, 0.1894, 0.6754], ["O", 0.152, 0.3281, 0.9571], ["O", 0.2135, 0.8822, 0.7828], ["Zr", 0.6379, 0.6589, 0.9371], ["O", 0.5002, 0.9887, 0.9535], ["Ta", 0.0121, 0.0826, 0.8215], ["O", 0.6086, 0.6016, 0.8597], ["O", 0.3606, 0.7006, 0.6751], ["O", 0.835, 0.7109, 0.9623], ["O", 0.3428, 0.1655, 0.774], ["O", 0.5369, 0.5016, 0.963], ["O", 0.8698, 0.9176, 0.837], ["O", 0.7607, 0.6261, 0.9085], ["O", 0.6784, 0.1766, 0.9098], ["O", 0.8557, 0.7076, 0.6775], ["O", 0.3425, 0.0025, 0.9079], ["O", 0.3628, 0.6871, 0.8365], ["O", 0.7366, 0.3365, 0.8533], ["Zr", 0.4645, 0.3227, 0.7981], ["O", 0.3446, 0.3822, 0.822], ["O", 0.0443, 0.2477, 0.8453], ["O", 0.1641, 0.8103, 0.6759], ["O", 0.8774, 0.6476, 0.8583], ["O", 0.0233, 0.0149, 0.9591], ["Zr", 0.9941, 0.6814, 0.7027], ["O", 0.2959, 0.464, 0.8703], ["Zr", 0.8848, 0.266, 0.8669], ["Zr", 0.8228, 0.7926, 0.873], ["O", 0.0093, 0.335, 0.9101], ["O", 0.6664, 0.8459, 0.9565], ["O", 0.831, 0.5217, 0.7297], ["O", 0.9705, 0.5093, 0.6774], ["O", 0.8697, 0.0339, 0.732], ["Zr", 0.3264, 0.8331, 0.7043], ["O", 0.0222, 0.8619, 0.7293], ["O", 0.0207, 0.3649, 0.7329], ["O", 0.6215, 0.503, 0.779], ["O", 0.2174, 0.6275, 0.8983], ["Zr", 0.2938, 0.813, 0.9252], ["O", 0.1643, 0.7749, 0.8435], ["O", 0.4744, 0.5058, 0.6765], ["O", 0.4493, 0.9772, 0.8231], ["Ta", 0.189, 0.0048, 0.7548], ["Zr", 0.3158, 0.282, 0.8658], ["Zr", 0.4677, 0.6751, 0.8746], ["O", 0.3306, 0.0055, 0.7264], ["Zr", 0.3014, 0.3189, 0.7005], ["O", 0.6722, 0.3195, 0.676], ["Zr", 0.0377, 0.6207, 0.8736], ["Zr", 0.0163, 0.144, 0.9251], ["O", 0.296, 0.649, 0.9552], ["Zr", 0.4829, 0.1705, 0.9281], ["Ta", 0.2851, 0.8086, 0.813]]}, "structure_after_r2scan": {"lattice_angstrom": [[9.567, 5.524, 0.0], [-9.567, 5.524, 0.0], [0.0, 0.0, 44.212]], "sites_fractional": [["Ga", 0.9978, 0.4994, 0.6352], ["Ga", 0.1663, 0.8318, 0.6342], ["Ga", 0.0023, 0.0021, 0.6335], ["Ga", 0.1652, 0.3333, 0.6337], ["Ga", 0.335, 0.6673, 0.6335], ["Ga", 0.3348, 0.168, 0.6342], ["Ga", 0.4979, 0.499, 0.6346], ["Ga", 0.6687, 0.8347, 0.6357], ["Ga", 0.5004, 0.9999, 0.6351], ["Ga", 0.6681, 0.3331, 0.6346], ["Ga", 0.8345, 0.6701, 0.6354], ["Ga", 0.834, 0.1662, 0.6344], ["N", 0.1662, 0.6644, 0.6203], ["N", 0.333, 0.9995, 0.6206], ["N", 0.169, 0.1678, 0.6195], ["N", 0.3331, 0.5008, 0.6195], ["N", 0.5033, 0.8357, 0.6204], ["N", 0.5022, 0.3352, 0.6202], ["N", 0.6664, 0.6668, 0.621], ["N", 0.8328, 0.9994, 0.62], ["N", 0.6656, 0.165, 0.62], ["N", 0.8327, 0.5024, 0.6205], ["N", 0.0018, 0.8337, 0.6198], ["N", 0.9994, 0.3351, 0.62], ["Ga", 0.1663, 0.6659, 0.576], ["Ga", 0.3334, 0.0, 0.5762], ["Ga", 0.1671, 0.1668, 0.5757], ["Ga", 0.3333, 0.5, 0.5758], ["Ga", 0.5012, 0.8343, 0.5761], ["Ga", 0.5006, 0.3339, 0.5761], ["Ga", 0.6668, 0.6668, 0.5765], ["Ga", 0.8328, 0.9998, 0.576], ["Ga", 0.6664, 0.1662, 0.5761], ["Ga", 0.8332, 0.5005, 0.5763], ["Ga", 0.0002, 0.8332, 0.5759], ["Ga", 1.0, 0.3339, 0.576], ["N", 0.0, 0.5, 0.5614], ["N", 0.1667, 0.8333, 0.5614], ["N", 0.0, 0.0, 0.5614], ["N", 0.1667, 0.3333, 0.5614], ["N", 0.3333, 0.6667, 0.5614], ["N", 0.3333, 0.1667, 0.5614], ["N", 0.5, 0.5, 0.5614], ["N", 0.6667, 0.8333, 0.5614], ["N", 0.5, 0.0, 0.5614], ["N", 0.6667, 0.3333, 0.5614], ["N", 0.8333, 0.6667, 0.5614], ["N", 0.8333, 0.1667, 0.5614], ["Ga", 0.0, 0.5, 0.5171], ["Ga", 0.1667, 0.8333, 0.5171], ["Ga", 0.0, 0.0, 0.5171], ["Ga", 0.1667, 0.3333, 0.5171], ["Ga", 0.3333, 0.6667, 0.5171], ["Ga", 0.3333, 0.1667, 0.5171], ["Ga", 0.5, 0.5, 0.5171], ["Ga", 0.6667, 0.8333, 0.5171], ["Ga", 0.5, 0.0, 0.5171], ["Ga", 0.6667, 0.3333, 0.5171], ["Ga", 0.8333, 0.6667, 0.5171], ["Ga", 0.8333, 0.1667, 0.5171], ["N", 0.1667, 0.6667, 0.5026], ["N", 0.3333, 1.0, 0.5026], ["N", 0.1667, 0.1667, 0.5026], ["N", 0.3333, 0.5, 0.5026], ["N", 0.5, 0.8333, 0.5026], ["N", 0.5, 0.3333, 0.5026], ["N", 0.6667, 0.6667, 0.5026], ["N", 0.8333, 1.0, 0.5026], ["N", 0.6667, 0.1667, 0.5026], ["N", 0.8333, 0.5, 0.5026], ["N", 0.0, 0.8333, 0.5026], ["N", 1.0, 0.3333, 0.5026], ["Ga", 0.1667, 0.6667, 0.4584], ["Ga", 0.3333, 1.0, 0.4584], ["Ga", 0.1667, 0.1667, 0.4584], ["Ga", 0.3333, 0.5, 0.4584], ["Ga", 0.5, 0.8333, 0.4584], ["Ga", 0.5, 0.3333, 0.4584], ["Ga", 0.6667, 0.6667, 0.4584], ["Ga", 0.8333, 1.0, 0.4584], ["Ga", 0.6667, 0.1667, 0.4584], ["Ga", 0.8333, 0.5, 0.4584], ["Ga", 0.0, 0.8333, 0.4584], ["Ga", 1.0, 0.3333, 0.4584], ["N", 0.0, 0.5, 0.4439], ["N", 0.1667, 0.8333, 0.4439], ["N", 0.0, 0.0, 0.4439], ["N", 0.1667, 0.3333, 0.4439], ["N", 0.3333, 0.6667, 0.4439], ["N", 0.3333, 0.1667, 0.4439], ["N", 0.5, 0.5, 0.4439], ["N", 0.6667, 0.8333, 0.4439], ["N", 0.5, 0.0, 0.4439], ["N", 0.6667, 0.3333, 0.4439], ["N", 0.8333, 0.6667, 0.4439], ["N", 0.8333, 0.1667, 0.4439], ["Ga", 0.0, 0.5, 0.3996], ["Ga", 0.1667, 0.8333, 0.3996], ["Ga", 0.0, 0.0, 0.3996], ["Ga", 0.1667, 0.3333, 0.3996], ["Ga", 0.3333, 0.6667, 0.3996], ["Ga", 0.3333, 0.1667, 0.3996], ["Ga", 0.5, 0.5, 0.3996], ["Ga", 0.6667, 0.8333, 0.3996], ["Ga", 0.5, 0.0, 0.3996], ["Ga", 0.6667, 0.3333, 0.3996], ["Ga", 0.8333, 0.6667, 0.3996], ["Ga", 0.8333, 0.1667, 0.3996], ["N", 0.1667, 0.6667, 0.3852], ["N", 0.3333, 1.0, 0.3852], ["N", 0.1667, 0.1667, 0.3852], ["N", 0.3333, 0.5, 0.3852], ["N", 0.5, 0.8333, 0.3852], ["N", 0.5, 0.3333, 0.3852], ["N", 0.6667, 0.6667, 0.3852], ["N", 0.8333, 1.0, 0.3852], ["N", 0.6667, 0.1667, 0.3852], ["N", 0.8333, 0.5, 0.3852], ["N", 0.0, 0.8333, 0.3852], ["N", 1.0, 0.3333, 0.3852], ["H", 0.3333, 1.0, 0.3621], ["H", 0.1667, 0.1667, 0.3621], ["H", 0.3333, 0.5, 0.3621], ["H", 0.5, 0.8333, 0.3621], ["H", 0.6667, 0.6667, 0.3621], ["H", 0.6667, 0.1667, 0.3621], ["H", 0.8333, 0.5, 0.3621], ["H", 0.0, 0.8333, 0.3621], ["H", 1.0, 0.3333, 0.3621], ["Ga", 0.9982, 0.4994, 0.0013], ["Ga", 0.1701, 0.8348, 0.0024], ["Ga", 0.0037, 0.0028, 0.0012], ["Ga", 0.1654, 0.3319, 0.9988], ["Ga", 0.3275, 0.6617, 0.9969], ["Ga", 0.3364, 0.1673, 0.0004], ["Ga", 0.4996, 0.4969, 0.0028], ["Ga", 0.6652, 0.8355, 0.9996], ["Ga", 0.4985, 0.9975, 0.9967], ["Ga", 0.6651, 0.3331, 0.9996], ["Ga", 0.8308, 0.6696, 0.003], ["Ga", 0.8344, 0.1662, 0.999], ["N", 0.1655, 0.6644, 0.0146], ["N", 0.3377, 0.0004, 0.0148], ["N", 0.1699, 0.1691, 0.0145], ["N", 0.3307, 0.499, 0.0136], ["N", 0.4951, 0.8302, 0.0126], ["N", 0.5024, 0.3319, 0.0159], ["N", 0.6647, 0.6709, 0.0158], ["N", 0.8339, 0.0005, 0.0138], ["N", 0.666, 0.1639, 0.0129], ["N", 0.8307, 0.5007, 0.0145], ["N", 0.0025, 0.8358, 0.0155], ["N", 0.9988, 0.3316, 0.0144], ["Ga", 0.1671, 0.6662, 0.0587], ["Ga", 0.3351, 0.0007, 0.0586], ["Ga", 0.1678, 0.1678, 0.0586], ["Ga", 0.3323, 0.5002, 0.0581], ["Ga", 0.4986, 0.8329, 0.0575], ["Ga", 0.5006, 0.3328, 0.0593], ["Ga", 0.6662, 0.6678, 0.0594], ["Ga", 0.8331, 0.0001, 0.0584], ["Ga", 0.666, 0.1656, 0.0577], ["Ga", 0.8325, 0.4995, 0.0588], ["Ga", 0.0008, 0.8341, 0.0593], ["Ga", 0.9999, 0.3325, 0.0585], ["N", 0.0, 0.5, 0.0732], ["N", 0.1667, 0.8333, 0.0732], ["N", 0.0, 0.0, 0.0732], ["N", 0.1667, 0.3333, 0.0732], ["N", 0.3333, 0.6667, 0.0732], ["N", 0.3333, 0.1667, 0.0732], ["N", 0.5, 0.5, 0.0732], ["N", 0.6667, 0.8333, 0.0732], ["N", 0.5, 0.0, 0.0732], ["N", 0.6667, 0.3333, 0.0732], ["N", 0.8333, 0.6667, 0.0732], ["N", 0.8333, 0.1667, 0.0732], ["Ga", 0.0, 0.5, 0.1175], ["Ga", 0.1667, 0.8333, 0.1175], ["Ga", 0.0, 0.0, 0.1175], ["Ga", 0.1667, 0.3333, 0.1175], ["Ga", 0.3333, 0.6667, 0.1175], ["Ga", 0.3333, 0.1667, 0.1175], ["Ga", 0.5, 0.5, 0.1175], ["Ga", 0.6667, 0.8333, 0.1175], ["Ga", 0.5, 0.0, 0.1175], ["Ga", 0.6667, 0.3333, 0.1175], ["Ga", 0.8333, 0.6667, 0.1175], ["Ga", 0.8333, 0.1667, 0.1175], ["N", 0.1667, 0.6667, 0.132], ["N", 0.3333, 1.0, 0.132], ["N", 0.1667, 0.1667, 0.132], ["N", 0.3333, 0.5, 0.132], ["N", 0.5, 0.8333, 0.132], ["N", 0.5, 0.3333, 0.132], ["N", 0.6667, 0.6667, 0.132], ["N", 0.8333, 1.0, 0.132], ["N", 0.6667, 0.1667, 0.132], ["N", 0.8333, 0.5, 0.132], ["N", 0.0, 0.8333, 0.132], ["N", 1.0, 0.3333, 0.132], ["Ga", 0.1667, 0.6667, 0.1762], ["Ga", 0.3333, 1.0, 0.1762], ["Ga", 0.1667, 0.1667, 0.1762], ["Ga", 0.3333, 0.5, 0.1762], ["Ga", 0.5, 0.8333, 0.1762], ["Ga", 0.5, 0.3333, 0.1762], ["Ga", 0.6667, 0.6667, 0.1762], ["Ga", 0.8333, 1.0, 0.1762], ["Ga", 0.6667, 0.1667, 0.1762], ["Ga", 0.8333, 0.5, 0.1762], ["Ga", 0.0, 0.8333, 0.1762], ["Ga", 1.0, 0.3333, 0.1762], ["N", 0.0, 0.5, 0.1907], ["N", 0.1667, 0.8333, 0.1907], ["N", 0.0, 0.0, 0.1907], ["N", 0.1667, 0.3333, 0.1907], ["N", 0.3333, 0.6667, 0.1907], ["N", 0.3333, 0.1667, 0.1907], ["N", 0.5, 0.5, 0.1907], ["N", 0.6667, 0.8333, 0.1907], ["N", 0.5, 0.0, 0.1907], ["N", 0.6667, 0.3333, 0.1907], ["N", 0.8333, 0.6667, 0.1907], ["N", 0.8333, 0.1667, 0.1907], ["Ga", 0.0, 0.5, 0.235], ["Ga", 0.1667, 0.8333, 0.235], ["Ga", 0.0, 0.0, 0.235], ["Ga", 0.1667, 0.3333, 0.235], ["Ga", 0.3333, 0.6667, 0.235], ["Ga", 0.3333, 0.1667, 0.235], ["Ga", 0.5, 0.5, 0.235], ["Ga", 0.6667, 0.8333, 0.235], ["Ga", 0.5, 0.0, 0.235], ["Ga", 0.6667, 0.3333, 0.235], ["Ga", 0.8333, 0.6667, 0.235], ["Ga", 0.8333, 0.1667, 0.235], ["N", 0.1667, 0.6667, 0.2495], ["N", 0.3333, 1.0, 0.2495], ["N", 0.1667, 0.1667, 0.2495], ["N", 0.3333, 0.5, 0.2495], ["N", 0.5, 0.8333, 0.2495], ["N", 0.5, 0.3333, 0.2495], ["N", 0.6667, 0.6667, 0.2495], ["N", 0.8333, 1.0, 0.2495], ["N", 0.6667, 0.1667, 0.2495], ["N", 0.8333, 0.5, 0.2495], ["N", 0.0, 0.8333, 0.2495], ["N", 1.0, 0.3333, 0.2495], ["H", 0.3333, 1.0, 0.2725], ["H", 0.1667, 0.1667, 0.2725], ["H", 0.3333, 0.5, 0.2725], ["H", 0.5, 0.8333, 0.2725], ["H", 0.6667, 0.6667, 0.2725], ["H", 0.6667, 0.1667, 0.2725], ["H", 0.8333, 0.5, 0.2725], ["H", 0.0, 0.8333, 0.2725], ["H", 1.0, 0.3333, 0.2725], ["O", 0.3681, 0.1718, 0.9605], ["Zr", 0.8474, 0.3132, 0.7032], ["O", 0.6134, 0.2375, 0.7936], ["O", 0.1706, 0.8391, 0.9607], ["O", 0.3589, 0.1898, 0.6759], ["O", 0.0855, 0.7532, 0.908], ["Zr", 0.6811, 0.4632, 0.8758], ["Zr", 0.4979, 0.6611, 0.7024], ["O", 0.4774, 0.9941, 0.6776], ["O", 0.841, 0.0764, 0.8973], ["O", 0.3429, 0.4822, 0.7283], ["O", 0.7293, 0.1078, 0.8413], ["O", 0.15, 0.6619, 0.7269], ["O", 0.673, 0.6692, 0.7268], ["O", 0.4971, 0.3199, 0.8965], ["O", 0.8395, 0.1635, 0.9554], ["O", 0.0685, 0.0277, 0.7834], ["Zr", 0.0025, 0.8288, 0.9384], ["O", 0.6651, 0.7998, 0.8967], ["Zr", 0.0129, 0.1769, 0.7548], ["O", 0.68, 0.3152, 0.9573], ["Ta", 0.5939, 0.1581, 0.8299], ["O", 0.4379, 0.5716, 0.9157], ["O", 0.9685, 0.4713, 0.9601], ["O", 0.2193, 0.6226, 0.7901], ["O", 0.4682, 0.2373, 0.8407], ["O", 0.5075, 0.3451, 0.7245], ["Zr", 0.8616, 0.8824, 0.7035], ["O", 0.4684, 0.8418, 0.8997], ["O", 0.1936, 0.2393, 0.9045], ["O", 0.6709, 0.819, 0.6785], ["O", 0.9615, 0.9221, 0.9035], ["Ta", 0.84, 0.3319, 0.935], ["O", 0.1727, 0.155, 0.7317], ["O", 0.8604, 0.4459, 0.8995], ["O", 0.1629, 0.3743, 0.7814], ["O", 0.4156, 0.7441, 0.7323], ["Ta", 0.6634, 0.5035, 0.7394], ["O", 0.172, 0.3264, 0.6746], ["O", 0.0344, 0.4609, 0.8478], ["O", 0.1701, 0.1022, 0.8443], ["Zr", 0.5146, 0.1688, 0.7032], ["Zr", 0.6514, 0.9703, 0.9211], ["O", 0.9927, 0.9985, 0.6742], ["Zr", 0.2019, 0.4585, 0.825], ["Zr", 0.2269, 0.4688, 0.9225], ["O", 0.6742, 0.2015, 0.7277], ["Zr", 0.2049, 0.5281, 0.7487], ["O", 0.9148, 0.1313, 0.7937], ["O", 0.8402, 0.18, 0.6753], ["O", 0.1488, 0.3239, 0.9571], ["O", 0.2127, 0.8702, 0.7819], ["Zr", 0.633, 0.6538, 0.9372], ["O", 0.4979, 0.9857, 0.9536], ["Ta", 0.0071, 0.0709, 0.8214], ["O", 0.604, 0.5933, 0.8599], ["O", 0.3624, 0.6928, 0.6751], ["O", 0.8309, 0.7052, 0.9621], ["O", 0.3392, 0.1563, 0.7739], ["O", 0.5294, 0.4975, 0.9629], ["O", 0.8634, 0.9067, 0.8367], ["O", 0.7559, 0.6201, 0.9086], ["O", 0.6754, 0.1711, 0.9099], ["O", 0.8564, 0.6975, 0.6773], ["O", 0.3404, 0.9988, 0.908], ["O", 0.3573, 0.6778, 0.8367], ["O", 0.7311, 0.3289, 0.8529], ["Zr", 0.4603, 0.3117, 0.7984], ["O", 0.3391, 0.3702, 0.8222], ["O", 0.0371, 0.2395, 0.8441], ["O", 0.1642, 0.8015, 0.676], ["O", 0.8723, 0.6396, 0.8583], ["O", 0.0182, 0.0092, 0.9591], ["Zr", 0.994, 0.6708, 0.7028], ["O", 0.2909, 0.4564, 0.87], ["Zr", 0.8796, 0.2586, 0.8666], ["Zr", 0.8177, 0.7848, 0.8731], ["O", 0.0035, 0.328, 0.91], ["O", 0.662, 0.8406, 0.9566], ["O", 0.8315, 0.5106, 0.7297], ["O", 0.9703, 0.4998, 0.6772], ["O", 0.8657, 0.0209, 0.7319], ["Zr", 0.3276, 0.8243, 0.7044], ["O", 0.0212, 0.8508, 0.7292], ["O", 0.0186, 0.3512, 0.7325], ["O", 0.6207, 0.4903, 0.7798], ["O", 0.2119, 0.6218, 0.8984], ["Zr", 0.2897, 0.8086, 0.925], ["O", 0.1573, 0.7657, 0.8427], ["O", 0.4722, 0.4971, 0.6764], ["O", 0.4444, 0.9654, 0.8232], ["Ta", 0.1877, 0.9939, 0.7546], ["Zr", 0.3111, 0.2731, 0.8661], ["Zr", 0.4629, 0.6665, 0.8745], ["O", 0.3296, 0.9965, 0.7262], ["Zr", 0.2988, 0.3088, 0.7006], ["O", 0.6708, 0.3111, 0.676], ["Zr", 0.0348, 0.6154, 0.8736], ["Zr", 0.0119, 0.1385, 0.9252], ["O", 0.2927, 0.6452, 0.9552], ["Zr", 0.4804, 0.166, 0.9284], ["Ta", 0.2816, 0.7962, 0.8131]]}, "definitions": "The barrier for holes is the channel's valence edge less the insulator's, and that for electrons is the insulator's conduction edge less the channel's. By our own rule, the glass's valence edge passes over one filled level for every 20 anions, which in oxides usually puts it 0.2 to 0.7 eV under the highest, and with nitrogen can put it further. Its conduction edge passes over up to as many empty levels that are spread over fewer than ten atoms.", "run_times": ["r²SCAN and HSE06 on the channel's crystal (4 atoms): 11 s on 16 vCPUs (Intel Xeon).", "melt, quench and vibrations of the glass with PET-MAD, 6 runs (93 atoms): 1,764 to 1,951 s each on 4 vCPUs (AMD EPYC).", "r²SCAN relaxation of the glass in the DFT code, 6 runs (93 atoms): 109 to 373 s each on 16 vCPUs (AMD EPYC, Intel Xeon).", "levels of the glass in the DFT code, once with HSE06 and twice with dielectric-dependent PBE0, 6 runs (93 atoms): 173 to 375 s each on 16 vCPUs (AMD EPYC).", "melt and quench of the insulator on the channel with PET-MAD, 10 runs (270 atoms): 795 to 1,571 s each on 16 vCPUs (AMD EPYC, Intel Xeon).", "r²SCAN relaxation of the stack in the DFT code, 10 runs (360 atoms): 371 to 1,158 s each on 16 vCPUs (AMD EPYC, Intel Xeon)."]}